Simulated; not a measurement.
{"formula": "Ba3As2P", "space_group": "P-62m", "property": "refractive index and optical absorption", "method": {"name": "r²SCAN+rVV10 by independent particles, moved to HSE06's gap, without excitons, local fields, phonons or spin–orbit coupling", "program": "dft", "known_error": "In our tests on 54 crystals with direct gaps over 1.2 eV, it missed the refractive index measured below the gap by 3% on average, while Abbe numbers were about a quarter too high, and absorption near the edge was often only half the measured."}, "notes": ["Local fields, which are strong in a molecule or a molecular ion, would lower the index most along its bonds, and can halve the birefringence."], "caution": "Some of these results are doubtful; see the notes after them.", "values": {"refractive_index_at_long_wavelengths": 2.73, "electronic_permittivity": 7.46, "refractive_index_at_589_nm": 3.0, "refractive_index_at_589_nm_by_polarisation": {"across c": 2.85, "along c": 3.39}, "birefringence_at_long_wavelengths": 0.446, "birefringence_at_589_nm": 0.543, "abbe_number": null, "onset_of_direct_absorption_at_1_per_μm_eV": 1.71, "onset_above_band_gap_eV": 0.72, "onset_of_direct_absorption_at_10_per_μm_eV": 1.84, "direct_absorption_at_589_nm_per_μm": 17, "efficiency_of_an_ideal_solar_cell_0.5_μm_thick_by_direct_absorption_percent": 16.8}, "structure": {"cell": {"a": 8.61, "c": 6.492}, "sites": [["Ba", "3f", 0.2983, 0, 0], ["Ba", "3g", 0.6453, 0, 0.5], ["As", "4h", "1/3", "2/3", 0.1951], ["P", "2e", 0, 0, 0.3267]], "relaxed_in": "r²SCAN+rVV10", "starting_structure": "a calculated one from the Open Quantum Materials Database"}, "ground_state": {"method": "r²SCAN+rVV10", "program": "dft", "energy_above_hull_meV_per_atom": 9, "magnetic_order": "none"}, "notes_on_the_results": {"notes": ["Every transition is moved up by 0.42 eV, which makes the least direct gap 1.13 eV, as in HSE06. The band gap in HSE06 is 0.99 eV, and without phonons nothing is absorbed between the two.", "The transition across r²SCAN+rVV10's least direct gap, at A, is weak: its Kane energy 2|p|²/m is 0.07 eV, as a mean over polarisations (0.11 across c and 0.00 along c). That is summed over the 2 transitions within about 0.03 eV of the lowest. The first transition at that point whose mean Kane energy is 1 eV or more lies 1.75 eV higher.", "Direct absorption that is under 1 per μm, but can still matter in a thick piece, begins at the least direct gap of 1.13 eV.", "Some polarisation reaches 1 per μm at 1.64 eV, and at 1.74 eV all of them do, a spread of 0.10 eV. By axis, it is first reached at 1.74 eV across c and 1.64 eV along c.", "Up to 8 eV, the mean ε₂, smoothed, has peaks of 4.7 at 2.0 eV, 8.9 at 3.6 eV and 12 at 4.7 eV.", "Light of 589 nm lies above the direct gap, so the index there is the real part of a complex one, which we haven't tested and which can change fast with the wavelength. The mean index doesn't rise from 656 nm to 486, where it is 3.36 and 2.83, so it has no Abbe number.", "Sunlight (AM1.5G) offers 48.9 mA/cm² above the band gap of 0.99 eV, of which a film 500 nm thick on a mirror, with no reflection at its front, absorbs 26.7 by direct transitions. With only the radiative loss of a perfect absorber with that gap, a film's efficiency would be 16.8%.", "Spin–orbit coupling, which is left out, narrows the band gap by 0.06 eV, and may move the onsets by as much.", "The onsets share the error of HSE06's gap. In our tests on 27 semiconductors to which it gave under 1 eV, HSE06 missed the measured gap by 0.2 eV on average.", "The remaining notes are on the crystal's structure and ground state.", "At its size, the gap in r²SCAN+rVV10 is typically 20 to 40% too narrow, by our tests, and can be under half the real one."]}, "run_times": {"this_property": ["HSE06 single point with band energies (12 atoms, 80 k-points, bands at 4 k-points): 64 s on 16 vCPUs (AMD EPYC).", "r²SCAN+rVV10 single point with independent-particle optics, 2 runs (12 atoms, 96 k-points): 55 s (1 k-point for the optics, 51 empty bands) and 21 min (102 empty bands) on 4 vCPUs (AMD EPYC).", "Together these used 1.7 vCPU-hours."]}}